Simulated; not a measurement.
{"formula": "Rb2LiAlF6", "space_group": "R-3m", "property": "orbital make-up of the electronic states", "method": {"name": "r²SCAN, with Löwdin's projections of the states", "program": "our DFT code", "known_error": "In our tests on 61 crystals, our DFT code and VASP agreed within 0.05 eV on a centre and 1 point on a share nine times in ten, but another choice of orbitals often changes a share by 10 to 60% of itself, and typically moves a centre by 0.1 eV, or by 0.3 for an early metal's d and 0.7 for a metal's p."}, "notes": ["Our DFT code projects the states on free atoms' orbitals, made orthogonal by Löwdin's method, and our own script averages over energy, so counts and shares are approximate.", "A shell's centre is the mean energy of the middle 80% of its filled states, over all its element's atoms, and its marks are the means around their 10% and 90% points. Its count includes its share of the bonds, so a formally empty shell has one too.", "What a shell has below the lowest energy that is counted, as in the 2s bands of N, O and F, is left out, so its count can be short.", "Energies are from the valence-band top, and states are counted down to −12 eV, or −17 for Rb 4p. A shell may have gaps between its marks, so its centre is a mean and needn't be a level. Weight in a distant band can pull a mark far out, and the centre too.", "The shares of the highest filled and the lowest empty state are means over any states that are degenerate with them. Those within 0.3 eV can differ, since a flatter band nearby can outweigh that state.", "These states are calculated without spin–orbit coupling, which would split Rb 4p.", "The remaining notes are on the crystal's structure and ground state.", "The gap of a halide in r²SCAN is typically 25 to 35% too narrow, by our tests."], "caution": "Some of these results are doubtful; see the notes after them.", "structure": {"cell": {"a": 5.782, "c": 27.933}, "sites": [["Rb", "6c", 0, 0, 0.1276], ["Rb", "6c", 0, 0, 0.2823], ["Li", "6c", 0, 0, 0.4036], ["Al", "3a", 0, 0, 0], ["Al", "3b", 0, 0, 0.5], ["F", "18h", 0.1437, 0.8563, 0.4608], ["F", "18h", 0.1509, 0.8491, 0.0371]], "relaxed_in": "r²SCAN", "starting_structure": "a calculated one from the Open Quantum Materials Database"}, "values": {"filled_shells": {"Rb 4p": {"electrons_per_atom": 5.9, "centre_eV": -6.45, "lower_mark_eV": -6.7, "upper_mark_eV": -5.7}, "Al 3p": {"electrons_per_atom": 0.5, "centre_eV": -2.8, "lower_mark_eV": -5.2, "upper_mark_eV": -1.9}, "F 2p": {"electrons_per_atom": 5.8, "centre_eV": -1.32, "lower_mark_eV": -3.1, "upper_mark_eV": -0.2}}, "shares_within_0.3_eV_of_the_valence_band_top_percent": {"F 2p": 99, "the rest": 1}, "shares_within_0.3_eV_of_the_conduction_band_bottom_percent": {"F 2p": 1, "the rest": 98}, "shares_of_the_highest_filled_state_percent": {"F 2p": 100}, "shares_of_the_lowest_empty_state_percent": {"the rest": 100}}, "ground_state": {"method": "r²SCAN", "program": "our DFT code", "energy_above_hull_meV_per_atom": 0, "magnetic_order": "none"}, "notes_on_the_results": {"notes": ["The highest energy at which Rb 4p holds most of the states is −6.12 eV, and the next band begins 1.75 eV above that.", "The rest of the states lies in shells that aren't named, such as most elements' outer s, or in no orbital, as between the atoms. At the conduction-band bottom it is so large that the named shells are a poor description. Most metals' empty p shells aren't projected on, so their neighbours' counts and shares take in part of that weight."]}, "run_times": {"this_property": ["Our DFT code, r²SCAN single point with density of states (20 atoms, 5×5×5 k-mesh, 11×11×11 k-mesh for the density of states): 22 s on 16 vCPUs (Intel Xeon)."]}}